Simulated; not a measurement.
{"subject": "A step of wet etching: the B–N bond of B(OH)₂–NHBH₂, attacked in water by F⁻, with 3 further water molecules", "context": "The cluster is a free molecule that stands for one site of boron nitride, with no lattice to hold it. The etchant is met in ammonium fluoride and buffered HF. Clusters and etchants are crossed systematically, so this needn't be a workable etch, and one step's rate isn't a film's etch rate.", "cluster_smiles": "B[NH:2][B:1](O)O", "etchant_smiles": "[F-:3]", "numbered_atoms": "1 is the centre, 2 leaves it, and 3 or an atom like it attacks. Protons on N, O, S and halogens are free to move, so the names are of the starting forms.", "total_charge": -1, "method": {"search": "A learned potential (OrbMol-v2), with a correction for the solvent that we fitted to DFT, searched at random for the complexes, intermediates and saddles, with protons passing directly or by way of the other molecules. It kept only paths on which the named etchant breaks the named bond, though a water may bind the centre too, and which leave the cluster's other bonds whole. So an attack by another of the molecules, on another bond or on a capping group may be faster. Most of that search ran on a quicker network that we taught to copy the potential, which then refined the lowest. All structures are closed shells, so no path by way of radicals, or of the solid's own electrons and holes, was searched.", "structures_and_vibrations": "B3LYP-D4 in PySCF, in a C-PCM continuum of water with SMD's radii (but at least 2 Å for metals), then converged the lowest candidates, followed each saddle downhill to both its ends by relaxations in short steps, and gave the vibrations, by differences of its forces. Its basis is def2-SVP on H to F, and def2-TZVP on heavier atoms without the main groups' f functions, with diffuse functions on N, chalcogens and halogens. Every structure, vibration and energy here is from DFT or beyond. ", "energies": "Final energies are single points by PySCF, in the def2-TZVPD basis with density fitting, in SMD's continuum of water at 25 °C, with SMD18's radii for Br and I and at least 2 Å for each metal. Elements past Kr have def2's scalar-relativistic core potentials, and there is no other relativity, no spin–orbit coupling and no counterpoise correction. The second continuum is C-PCM, with 1.2 times the van der Waals radii (1.32 Å for H, and at least 2.4 Å for metals) and no surface tensions. The values in a vacuum are on the same structures. There most ions with two or more negative charges don't bind their last electrons, which only the basis holds in. CCSD(T) is a composite estimate of its basis limit in a vacuum, with ωB97M-V's solvation energy added: Hartree–Fock in quadruple zeta, MP2's correlation extrapolated from triple and quadruple zeta (both by PySCF), and Psi4's DLPNO-CCSD(T) less its local MP2 in triple zeta, with its normal cut-offs, but for a tight one on pairs and looser ones on triples. The bases are jun-cc-pV(n+d)Z for H, B to F and Al to Cl, cc-pwCVnZ for the d block, and aug-cc-pwCVnZ less its highest diffuse shell for the heavier p block, with core potentials from Cu on. The d block's outer cores and the heavier p block's d shells are correlated, and other cores are frozen. On 14 small reactions of ours, the local approximation was 0.014 eV (0.6% of their mean size) from canonical CCSD(T) on average, and at most 0.04 eV (3%), and bound every complex a little too weakly.", "charges_and_bond_orders": "Charges, Wiberg's bond orders (both in intrinsic atomic orbitals) and frontier levels are ωB97M-V's in SMD. Atoms are numbered by their lines in that point's own structure, and angles are in degrees.", "free_energies": "A free energy adds to each method's energy the zero-point and thermal terms of a rigid rotor and harmonic oscillator, with Grimme's free-rotor entropy for soft modes, at 1 mol/L. Each state is the lowest arrangement that was found for it, with no symmetry number or entropy of conformers, so values are for one bond. Changes of conformer and of hydrogen bonds, the moves of protons away from an intermediate's centre or within the reactants' and products' complexes, and a metal's uptake of water are all taken to be fast.", "barriers_and_rates": "The barrier is the largest rise in free energy along the path, from the separate reactants, their complex, or any intermediate that is reached before that rise's top. B3LYP-D4, with estimated thermal terms, judges which minima off the path are so reached. But where such a minimum seemed deep enough to raise the barrier, and its way in lay within about 30 kJ/mol of that top, ωB97M-V at 25 °C settles it for all methods. Every method's barrier is along the path that is lowest by ωB97M-V, which needn't be its own lowest. Rates are Eyring's, with no tunnelling or recrossing. The continuum is that of pure water at 25 °C at every temperature, which is a rough stand-in for a hot or concentrated bath, and its own entropy is counted in the energy. Bringing molecules together costs a gas's entropy here, so a barrier from the separate reactants probably grows too fast with temperature, by roughly 15 kJ/mol in 100 K, and these rates give no reliable activation energy."}, "known_errors": "These calculations missed their check against measurements, in every method. On 31 measured rates of molecules in water, ωB97M-V's barriers are 13 kJ/mol (17%) off on average, which is over a hundredfold in rate. It orders 49 of 53 clearly different pairs of molecules' rates rightly, but its differences are about as far off as the measured ones are large. Against 19 etch rates of Si, Ge and their compounds, each taken as one site's barrier, it's 27 kJ/mol (30%) off, and orders only 16 of 21 clear pairs rightly, so it doesn't predict selectivities. Its 22 activation energies are 30 kJ/mol (51%) too low on average. No molecule tested an oxidation, fluoride's attack on Si, or any bond of Si or Ge but Si–O, and nothing tested HfO₂, ZrO₂, a low-k film or any III–V compound but AlN. In our own tests, three new searches in place of the one, with an earlier and less thorough way of following them up, moved 102 barriers by 4 kJ/mol (6%) on average, 13 of them by over 10, and by at most 26. Converging and vibrating the structures again in a triple-zeta basis on every atom moved 21 smaller cases' barriers by 1.2 kJ/mol (1.4%) on average, and by at most 4. The forces leave out the grid's response. Adding it, on a finer grid, moved 34 structures' free energies by 0.3 kJ/mol on average (0.4% of a typical barrier), and by at most 3.", "separate_reactants": {"about": "The zero of every level is the cluster alone at 1 mol/L, and the etchant together with its waters at 1 mol/L, each in the continuum.", "cluster": {"centre": "B3", "centre's_charge": 0.95, "centre's_neighbours": [{"atoms": "B3–N2", "group": "NH(B), which leaves", "length_ang": 1.45, "bond_order": 0.92, "charge": -0.84, "hydrogen_bonds_accepted": 0}, {"atoms": "B3–O4", "group": "OH", "length_ang": 1.37, "bond_order": 1.01, "charge": -0.74, "hydrogen_bonds_accepted": 0, "angle_from_the_leaving_atom": 123}, {"atoms": "B3–O5", "group": "OH", "length_ang": 1.371, "bond_order": 1.02, "charge": -0.73, "hydrogen_bonds_accepted": 0, "angle_from_the_leaving_atom": 118}], "highest_filled_eV": -11.04, "lowest_empty_eV": 0.712}, "etchant_with_its_waters": {"molecules": "F⁻ + 3 H₂O", "highest_filled_eV": -11.043, "imaginary_modes_counted_as_real_per_cm": ["44i"]}}, "mechanism": "associative: the centre takes a new group, and the bond breaks afterwards", "lowest_path_found": [{"point": "the reactants' complex", "molecules": "B₂H₅NO₂ + F⁻ + 3 H₂O", "free_energy_at_25_C_kJ_per_mol": {"ωB97M-V": 24.7, "PBE0-D3(BJ)": 20.9, "r²SCAN-D4": 16.1, "LC-ωPBE-D3(BJ)": 30.0, "CCSD(T)": 26.6, "ωB97M-V in C-PCM": 15.4}, "energy_without_thermal_terms_by_ωB97M-V_kJ_per_mol": -44.1, "centre": "B3", "centre's_charge": 0.9, "centre's_neighbours": [{"atoms": "B3–N2", "group": "NH(B), which leaves", "length_ang": 1.464, "bond_order": 0.9, "charge": -0.82, "hydrogen_bonds_accepted": 0}, {"atoms": "B3–O4", "group": "OH", "length_ang": 1.366, "bond_order": 1.06, "charge": -0.77, "hydrogen_bonds_accepted": 0, "angle_from_the_leaving_atom": 116}, {"atoms": "B3–O5", "group": "OH", "length_ang": 1.367, "bond_order": 1.04, "charge": -0.77, "hydrogen_bonds_accepted": 0, "angle_from_the_leaving_atom": 118}]}, {"point": "saddle 1", "what": "Between the two ends of its descents, B3–F6 forms.", "unstable_mode_per_cm": "231i", "that_mode_mostly_changes": ["B3–F6"], "free_energy_at_25_C_kJ_per_mol": {"ωB97M-V": 50.5, "PBE0-D3(BJ)": 54.6, "r²SCAN-D4": 45.9, "LC-ωPBE-D3(BJ)": 57.6, "CCSD(T)": 55.7, "ωB97M-V in C-PCM": 52.4}, "energy_without_thermal_terms_by_ωB97M-V_kJ_per_mol": -13.1, "centre": "B3", "centre's_charge": 0.89, "centre's_neighbours": [{"atoms": "B3–N2", "group": "NH(B), which leaves", "length_ang": 1.485, "bond_order": 0.83, "charge": -0.83, "hydrogen_bonds_accepted": 0}, {"atoms": "B3–O4", "group": "OH", "length_ang": 1.396, "bond_order": 0.95, "charge": -0.76, "hydrogen_bonds_accepted": 0, "angle_from_the_leaving_atom": 119}, {"atoms": "B3–O5", "group": "OH", "length_ang": 1.389, "bond_order": 0.98, "charge": -0.78, "hydrogen_bonds_accepted": 0, "angle_from_the_leaving_atom": 120}, {"atoms": "B3–F6", "group": "F", "length_ang": 2.01, "bond_order": 0.25, "charge": -0.63, "hydrogen_bonds_accepted": 2, "angle_from_the_leaving_atom": 97}]}, {"point": "intermediate 1", "what": "an adduct", "molecules": "B₂H₅NO₂F⁻ + 3 H₂O", "free_energy_at_25_C_kJ_per_mol": {"ωB97M-V": 27.3, "PBE0-D3(BJ)": 30.4, "r²SCAN-D4": 24.9, "LC-ωPBE-D3(BJ)": 34.6, "CCSD(T)": 26.4, "ωB97M-V in C-PCM": 20.4}, "energy_without_thermal_terms_by_ωB97M-V_kJ_per_mol": -42.4, "centre": "B3", "centre's_charge": 0.9, "centre's_neighbours": [{"atoms": "B3–N2", "group": "NH(B), which leaves", "length_ang": 1.529, "bond_order": 0.77, "charge": -0.81, "hydrogen_bonds_accepted": 0}, {"atoms": "B3–O4", "group": "OH", "length_ang": 1.461, "bond_order": 0.79, "charge": -0.77, "hydrogen_bonds_accepted": 1, "angle_from_the_leaving_atom": 113}, {"atoms": "B3–O5", "group": "OH", "length_ang": 1.467, "bond_order": 0.79, "charge": -0.78, "hydrogen_bonds_accepted": 1, "angle_from_the_leaving_atom": 113}, {"atoms": "B3–F6", "group": "F", "length_ang": 1.476, "bond_order": 0.64, "charge": -0.52, "hydrogen_bonds_accepted": 1, "angle_from_the_leaving_atom": 108}]}, {"point": "saddle 2", "what": "Between the two ends of its descents, B3–N2 breaks and H12 moves from O9 to N2.", "unstable_mode_per_cm": "223i", "that_mode_mostly_changes": ["N2–B3"], "free_energy_at_25_C_kJ_per_mol": {"ωB97M-V": 114.4, "PBE0-D3(BJ)": 112.6, "r²SCAN-D4": 102.2, "LC-ωPBE-D3(BJ)": 119.8, "CCSD(T)": 119.1, "ωB97M-V in C-PCM": 111.9}, "energy_without_thermal_terms_by_ωB97M-V_kJ_per_mol": 53.8, "centre": "B3", "centre's_charge": 0.97, "centre's_neighbours": [{"atoms": "B3–N2", "group": "NH₂(B), which leaves", "length_ang": 1.892, "bond_order": 0.34, "charge": -0.79, "hydrogen_bonds_accepted": 0}, {"atoms": "B3–O4", "group": "OH", "length_ang": 1.396, "bond_order": 0.94, "charge": -0.81, "hydrogen_bonds_accepted": 0, "angle_from_the_leaving_atom": 107}, {"atoms": "B3–O5", "group": "OH", "length_ang": 1.414, "bond_order": 0.89, "charge": -0.78, "hydrogen_bonds_accepted": 0, "angle_from_the_leaving_atom": 102}, {"atoms": "B3–F6", "group": "F", "length_ang": 1.401, "bond_order": 0.75, "charge": -0.49, "hydrogen_bonds_accepted": 0, "angle_from_the_leaving_atom": 101}]}, {"point": "the products' complex", "molecules": "BH₃O₃F⁻ + BH₄N + 2 H₂O", "free_energy_at_25_C_kJ_per_mol": {"ωB97M-V": -9.7, "PBE0-D3(BJ)": -4.1, "r²SCAN-D4": -10.6, "LC-ωPBE-D3(BJ)": -3.4, "CCSD(T)": -8.0, "ωB97M-V in C-PCM": -13.1}, "energy_without_thermal_terms_by_ωB97M-V_kJ_per_mol": -71.2, "centre": "B3", "centre's_charge": 0.95, "centre's_neighbours": [{"atoms": "B3–N2", "group": "NH₂(B), which leaves", "length_ang": 3.891, "bond_order": 0, "charge": -0.78, "hydrogen_bonds_accepted": 0}, {"atoms": "B3–O4", "group": "OH", "length_ang": 1.477, "bond_order": 0.75, "charge": -0.79, "hydrogen_bonds_accepted": 2}, {"atoms": "B3–O5", "group": "OH", "length_ang": 1.456, "bond_order": 0.81, "charge": -0.83, "hydrogen_bonds_accepted": 0}, {"atoms": "B3–F6", "group": "F", "length_ang": 1.452, "bond_order": 0.68, "charge": -0.55, "hydrogen_bonds_accepted": 0}, {"atoms": "B3–O7", "group": "OH", "length_ang": 1.467, "bond_order": 0.77, "charge": -0.78, "hydrogen_bonds_accepted": 1}], "imaginary_modes_counted_as_real_per_cm": ["5i"]}], "barrier": {"at_25_C_kJ_per_mol": {"ωB97M-V": 114.4, "PBE0-D3(BJ)": 112.6, "r²SCAN-D4": 102.2, "LC-ωPBE-D3(BJ)": 119.8, "CCSD(T)": 119.1, "ωB97M-V in C-PCM": 111.9}, "range_over_the_methods_kJ_per_mol": 17.6, "that_range_as_percent_of_ωB97M-V's_barrier": 15, "by_ωB97M-V_it_runs": "from the separate reactants to saddle 2", "its_parts_by_ωB97M-V_kJ_per_mol": {"energy_in_a_vacuum": -3.0, "the_continuum": 56.8, "zero_point_energy": 3.3, "thermal_enthalpy": -3.6, "minus_T_times_entropy": 60.9}, "the_same_rise_by_the_structures'_B3LYP-D4_kJ_per_mol": 122.0}, "rates": [{"celsius": 25, "barrier_by_ωB97M-V_kJ_per_mol": 114.4, "log10_of_the_rate_per_second_with_1_mol_per_L_of_etchant": {"ωB97M-V": -7.2, "PBE0-D3(BJ)": -6.9, "r²SCAN-D4": -5.1, "LC-ωPBE-D3(BJ)": -8.2, "CCSD(T)": -8.1, "ωB97M-V in C-PCM": -6.8}, "log10_of_the_dilute_rate_constant_from_the_separate_reactants_by_ωB97M-V_L_per_mol_s": -7.2}, {"celsius": 80, "barrier_by_ωB97M-V_kJ_per_mol": 125.3, "log10_of_the_rate_per_second_with_1_mol_per_L_of_etchant": {"ωB97M-V": -5.7, "PBE0-D3(BJ)": -5.4, "r²SCAN-D4": -3.9, "LC-ωPBE-D3(BJ)": -6.5, "CCSD(T)": -6.4, "ωB97M-V in C-PCM": -5.3}}], "net_reaction": {"about": "That bond's reaction with the neutral reagent, between separate molecules in the continuum with no explicit water, each at 1 mol/L but for water, which is pure. Against eight measured equilibria, ωB97M-V's net reactions are 28 kJ/mol (109%) too favourable for the four in which HF replaces a borate's OH, and 6 (47%) off on average for the rest. Against the NBS tables (Wagman et al., J. Phys. Chem. Ref. Data 11, Suppl. 2, 1982), ωB97M-V in SMD hydrates a lone HF 14 kJ/mol (43%) too weakly, and a water 4 kJ/mol (16%) too strongly, which by itself makes the side with HF too high.", "smiles": "BNB(O)O + F >> BN + OB(O)F", "free_energy_at_25_C_kJ_per_mol": {"ωB97M-V": -60.4, "PBE0-D3(BJ)": -58.0, "r²SCAN-D4": -64.5, "LC-ωPBE-D3(BJ)": -58.8, "CCSD(T)": -57.8, "ωB97M-V in C-PCM": -61.8}, "energy_without_thermal_terms_by_ωB97M-V_kJ_per_mol": -54.2}, "other_saddles_or_held_points": {"about": "These are the structures' own B3LYP-D4 energies, with no thermal terms, above the reactants' complex. None is on the paths above.", "list": [{"between": ["the reactants' complex", "an adduct"], "is_a_saddle": true, "energy_kJ_per_mol": 47.0, "changing_bonds_ang": ["B–O 1.90"]}, {"between": ["intermediate 1", "a side reaction's product"], "is_a_saddle": true, "energy_kJ_per_mol": 107.4, "changing_bonds_ang": ["B–O 2.82", "N–H 1.15", "O–H 1.43"]}, {"between": ["the products' complex", "an adduct"], "is_a_saddle": true, "energy_kJ_per_mol": 108.5, "changing_bonds_ang": ["N–B 1.88"]}, {"between": ["the products' complex", "a side reaction's product"], "is_a_saddle": true, "energy_kJ_per_mol": 109.8, "changing_bonds_ang": ["N–B 1.93"]}]}, "starts_in_the_search": 8029, "series": ["B(OH)₂ bound to a bridge, in which what changes is the group that leaves", "B(OH)₂–NHBH₂ with each etchant"], "structures_ang": {"the separate cluster": ["B -0.604 -0.347 1.533", "N -0.762 0.022 0.189", "B 0.269 0.190 -0.817", "O 1.601 -0.003 -0.561", "O -0.127 0.558 -2.077", "H 0.505 -0.570 1.964", "H -1.569 -0.442 2.252", "H -1.710 0.199 -0.141", "H 1.787 -0.260 0.355", "H 0.612 0.653 -2.698"], "the reactants' complex": ["B 3.211 -2.250 0.953", "N 1.953 -1.865 1.432", "B 1.123 -0.721 1.052", "O -0.083 -0.611 1.684", "O 1.603 0.145 0.109", "F -1.690 1.309 1.171", "O -1.494 1.205 -2.756", "O 0.004 2.203 -0.586", "O -3.103 0.284 -0.736", "H 3.768 -1.595 0.104", "H 3.739 -3.246 1.395", "H 1.533 -2.458 2.146", "H -0.673 0.165 1.448", "H 1.006 0.902 -0.136", "H -1.079 0.437 -3.177", "H -2.127 0.824 -2.095", "H -0.419 1.918 -1.426", "H -0.678 1.977 0.104", "H -3.982 0.691 -0.725", "H -2.613 0.687 0.038"], "saddle 1": ["B -0.939 -2.024 -0.203", "N -0.718 -0.684 -0.504", "B 0.405 -0.075 -1.261", "O 1.331 -0.903 -1.895", "O 0.232 1.161 -1.871", "F 1.498 0.506 0.322", "O -1.528 2.740 -0.409", "O -0.058 1.964 1.754", "O 2.187 -1.689 1.540", "H -0.149 -2.868 -0.573", "H -1.918 -2.359 0.427", "H -1.405 -0.015 -0.161", "H 1.320 -1.802 -1.538", "H -0.438 1.723 -1.422", "H -2.414 2.350 -0.366", "H -1.091 2.485 0.444", "H -0.529 1.375 2.361", "H 0.560 1.368 1.235", "H 1.742 -2.398 1.053", "H 1.914 -0.855 1.067"], "intermediate 1": ["B 1.797 -2.838 0.368", "N 1.576 -1.546 0.814", "B 0.587 -0.482 0.337", "O -0.083 -0.858 -0.905", "O 1.205 0.843 0.203", "F -0.429 -0.301 1.392", "O -0.562 2.757 -0.697", "O -2.021 0.705 -1.956", "O -1.759 2.123 1.783", "H 2.622 -3.548 0.907", "H 1.164 -3.280 -0.571", "H 2.128 -1.241 1.616", "H -0.203 -1.815 -0.974", "H 1.976 0.801 -0.379", "H 0.137 2.125 -0.394", "H -1.159 2.176 -1.220", "H -2.843 0.539 -1.472", "H -1.358 0.079 -1.560", "H -1.435 2.522 0.945", "H -1.338 1.241 1.761"], "saddle 2": ["B -0.205 -1.811 -1.644", "N -0.614 -0.597 -1.005", "B -1.107 -0.973 0.782", "O 0.009 -1.553 1.388", "O -1.601 0.274 1.229", "F -2.149 -1.887 0.579", "O 1.954 0.318 1.728", "O -0.926 2.835 -0.512", "O 1.263 1.389 -0.479", "H 0.934 -2.182 -1.513", "H -1.007 -2.462 -2.266", "H 0.132 0.132 -0.846", "H 0.739 -0.906 1.567", "H -0.916 0.808 1.656", "H 1.758 0.771 0.817", "H 2.840 -0.064 1.645", "H 1.945 1.538 -1.149", "H -1.532 2.212 -0.079", "H -0.050 2.327 -0.532", "H -1.468 -0.168 -1.364"], "the products' complex": ["B 2.121 -2.087 -0.303", "N 2.282 -0.852 0.304", "B -0.751 0.949 -1.339", "O 0.447 1.350 -0.574", "O -1.907 1.800 -1.093", "F -0.460 1.069 -2.756", "O -1.068 -0.446 -1.015", "O -2.021 -0.831 1.491", "O -0.248 1.287 2.125", "H 1.290 -2.218 -1.176", "H 2.807 -3.027 0.032", "H 2.962 -0.682 1.040", "H 1.723 -0.031 0.053", "H -2.089 1.858 -0.145", "H -0.292 -1.019 -1.109", "H -0.913 0.567 2.064", "H -2.959 -0.587 1.481", "H -1.716 -0.714 0.551", "H 0.057 1.373 1.193", "H 0.735 2.240 -0.823"]}, "run_times": ["search by a learned potential (OrbMol-v2) plus a model of solvation, 2 runs (10 to 20 atoms): 170 to 1,075 s each on 16 vCPUs (AMD EPYC, Intel Xeon).", "convergence of saddles, with the descents to their ends, by B3LYP-D4 in C-PCM water, in PySCF, 10 runs (20 atoms): 54 to 925 s each on 4 vCPUs (AMD EPYC).", "relaxation of the lowest candidates by B3LYP-D4 in C-PCM water, in PySCF, 8 runs (2 to 20 atoms): 12 to 276 s each on 4 vCPUs (AMD EPYC, Intel Xeon).", "vibrations by B3LYP-D4 in C-PCM water, in PySCF, 5 runs (20 atoms): 176 to 275 s each on 16 vCPUs (AMD EPYC).", "def2-TZVPD single points in PySCF, in four functionals in SMD water, and in ωB97M-V also in C-PCM and a vacuum, 11 runs (2 to 20 atoms): 11 to 385 s each on 4 vCPUs (AMD EPYC, Intel Xeon).", "search by a learned potential (OrbMol-v2) plus a model of solvation, 4 runs (2 to 10 atoms): 11 to 325 s each on 4 vCPUs (AMD EPYC, Intel Xeon).", "vibrations by B3LYP-D4 in C-PCM water, in PySCF, 5 runs (2 to 10 atoms): 7 to 98 s each on 4 vCPUs (AMD EPYC, Intel Xeon)."]}